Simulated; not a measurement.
{"formula": "ZnGeO3", "space_group": "R3c", "property": "core-level binding energy in X-ray photoemission", "of": {"line": "O 1s"}, "method": {"name": "HSE06 without the valence electrons' spin–orbit coupling, with a core electron taken out of one atom in a supercell of 80 atoms, and the valence electrons relaxed (ΔSCF)", "program": "dft", "known_error": "In our tests without moments, this calculation in HSE06 missed 25 measured lines of B to Ti by 0.45 eV on average, mostly on the low side."}, "notes": ["The hole leaves the supercell charged. The DFT code adds 0.53 eV for its periodic images, with the electrons' permittivity of 4.2 to 4.3 that it gives in r²SCAN.", "Counted from the valence band's top, an energy tells as much of that top as of the atom's charge, and a spectrum that is counted from the Fermi level would lie higher.", "The energies are the calculation's own, with no measured line to set their scale. In the supercell, the DFT code's search for a lower state of the electrons was off. Satellites, vibrations and surfaces are left out.", "The remaining notes are on the crystal's structure and ground state.", "The gap of an oxide of Zn, Cd, In or tetravalent Sn in r²SCAN is often half the real one."], "values": {"binding_energy_from_the_valence_band_top_eV": 527.19, "counted_from": "the valence band's top"}, "structure": {"cell": {"a": 5.016, "c": 13.051}, "sites": [["Zn", "6a", 0, 0, 0], ["Ge", "6a", 0, 0, 0.2238], ["O", "18b", 0.0542, 0.345, 0.2967]], "relaxed_in": "r²SCAN", "starting_structure": "a calculated one from the Open Quantum Materials Database"}, "ground_state": {"method": "r²SCAN", "program": "dft", "energy_above_hull_meV_per_atom": 81, "magnetic_order": "none"}, "notes_on_the_results": {"notes": ["The same calculation in plain r²SCAN gives 528.79 eV. Part of that difference is the core's own, and alike in all of the element's crystals.", "The remaining notes are on the crystal's structure and ground state.", "Another structure of this formula, one from the Materials Project in space group R-3, lies 65 meV per atom below the crystal."]}, "run_times": {"this_property": ["HSE06 single point (10 atoms, 72 k-points): 12 s on 16 vCPUs (AMD EPYC).", "r²SCAN DFPT permittivity and Born charges with their ground state (10 atoms, 6×6×6 k-mesh, 6×6×6 k-mesh for the density and further k-points of its own for the field's response): 6 s on 16 vCPUs (AMD EPYC).", "pydefect, image-charge correction: 2 s on 4 vCPUs (AMD EPYC).", "HSE06 ΔSCF core-level binding energy from a ground state and a spin-polarised core-hole run (80 atoms, 9 k-points): 13 min on 32 vCPUs (AMD EPYC).", "r²SCAN single point (10 atoms, 72 k-points): 6 s on 4 vCPUs (Intel Xeon).", "r²SCAN ΔSCF core-level binding energy from a ground state and a spin-polarised core-hole run (80 atoms, 9 k-points): 59 s on 16 vCPUs (AMD EPYC).", "Together these used 7.4 vCPU-hours."]}}